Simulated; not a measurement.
{"formula": "Ni2Si", "space_group": "Pnma", "property": "relaxed structure and ground state", "method": {"name": "LDA", "program": "dft", "in_general": "The crystal is relaxed with density functional theory in a plane-wave PAW code, using LDA, the local density approximation, with spin. DFT starts from a learned potential's guess (PET-MAD or PET-OMat) where that lies near the starting structure, and from the starting structure too where the guess goes far. A few collinear magnetic orders are tried wherever a moment survives, and the relaxation keeps the starting symmetry unless such an order lowers it. All this is at 0 K, for perfectly ordered crystals, without zero-point energy, spin–orbit coupling, a Hubbard U or long-range dispersion forces.", "caveats": ["Its PAW files were made for PBE, and in tests two programs' LDA formation energies typically differed by 0.01 eV per atom, and by 0.02 in oxides."]}, "structure": {"cell": {"a": 4.872, "b": 3.664, "c": 6.94}, "sites": [["Ni", "4c", 0.0421, 0.25, 0.2074], ["Ni", "4c", 0.1714, 0.25, 0.5604], ["Si", "4c", 0.2085, 0.25, 0.8868]], "relaxed_in": "LDA", "starting_structure": "a measured one from the Crystallography Open Database", "before_relaxation": {"space_group": "Pnma", "cell": {"a": 4.99, "b": 3.72, "c": 7.06}, "sites": [["Ni", "4c", 0.042, 0.25, 0.203], ["Ni", "4c", 0.175, 0.25, 0.563], ["Si", "4c", 0.237, 0.25, 0.886]]}}, "values": {"volume_Å3_per_atom": 10.32, "density_g_per_cm3": 7.8, "formation_energy_eV_per_atom": -0.645, "band_gap_eV": 0.0, "magnetic_order": "none"}, "measured": ["Measured at an unlisted temperature: a = 4.990 Å, b = 3.720 Å and c = 7.060 Å (Toman, Acta Crystallographica 5, 329, 1952; COD 2310985). The relaxed volume is 5.5% smaller. In the measured cell, the relaxed fractional coordinates put every atom within 0.15 Å of its measured place."], "notes_on_the_results": {"notes": ["Relaxed Ni₂Si: space group Pnma, 12 atoms in the primitive cell, 10.32 Å³ per atom, 7.80 g/cm³", "Neighbours: Ni1 has 5 Si (2 at 2.30, 1 at 2.37 and 2 at 2.53 Å) and 8 Ni at 2.51 to 2.65 Å. Ni2 has 5 Si (3 at 2.27, 1 at 2.28 and 1 at 2.64 Å) and 8 Ni at 2.52 to 2.65 Å. Si has 10 Ni at 2.27 to 2.64 Å. The shortest Si–Si distance is 3.09 Å.", "Formation energy: −0.645 eV per atom, from ferromagnetic fcc Ni (space group Fm-3m) and Si (space group Fd-3m).", "Magnetism: no moments. No lower state came from starting with parallel spins.", "Band gap (LDA): none, so it is a metal. The density of states at the Fermi level, averaged over about 0.1 eV, is 0.48 per eV per atom."]}, "run_times": {"this_calculation": ["LDA single point, 5 runs (12 atoms): from 11 s (280 k-points, light settings) to 30 s (700 k-points) on 4 vCPUs, summing to 1.8 min.", "LDA relaxation (12 atoms, 320 k-points, 6 steps): 26 s on 16 vCPUs (Intel Xeon).", "LDA single point with band energies (12 atoms, 360 k-points, bands at 310 k-points): 8 s on 16 vCPUs (AMD EPYC).", "Together these used 16 vCPU-minutes."]}}